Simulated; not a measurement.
{"formula": "GeAs4Se8", "space_group": "F-43m", "property": "shifts of the vibrations at Γ with pressure", "method": {"name": "harmonic modes at Γ, from force constants by displacements in r²SCAN+rVV10, in cells with 2% less and more volume, with the shape and atoms relaxed", "program": "The DFT code, with our own scripts for the modes and their slopes", "known_error": "In our tests on 14 insulators without moments, half of 62 measured slopes, all under 10 cm⁻¹ per GPa, were met within 0.4, and nine in ten within 1.1."}, "notes": ["A Grüneisen parameter is −d ln ν/d ln V, and a slope is that times the frequency over the bulk modulus, both at zero pressure and 0 K.", "In our tests, two codes' Grüneisen parameters differed by up to 0.15 for lines above 170 cm⁻¹, and mostly by up to 0.4 for those from 90 to 150, and none under 90 was compared. For a line near 90 cm⁻¹ that pressure softens fast, they were −5.9 and −4.4.", "Polar modes are taken at their transverse frequencies."], "caution": "The crystal's structure or ground state is in some doubt; see the notes after the results.", "values": {"highest_mode_slope_cm-1_per_GPa": 5.6, "highest_mode_gruneisen_parameter": 0.86, "least_gruneisen_parameter_of_modes_from_50_cm-1": 0.0, "modes": [{"frequency_cm-1": 52, "symmetry": "T1", "allowed_in": "neither Raman nor infrared", "gruneisen_parameter": 1.1, "slope_cm-1_per_GPa": 1.5, "kinetic_energy_and_motion": "As 75%, Se 25%"}, {"frequency_cm-1": 81, "symmetry": "T2", "allowed_in": "Raman and infrared", "gruneisen_parameter": 1.5, "slope_cm-1_per_GPa": 3.0, "kinetic_energy_and_motion": "As 38%, Se 37%, Ge 25%"}, {"frequency_cm-1": 81, "symmetry": "T1", "allowed_in": "neither Raman nor infrared", "gruneisen_parameter": 3.1, "slope_cm-1_per_GPa": 6.3, "kinetic_energy_and_motion": "Se 94%"}, {"frequency_cm-1": 85, "symmetry": "E", "allowed_in": "Raman", "gruneisen_parameter": 1.7, "slope_cm-1_per_GPa": 3.6, "kinetic_energy_and_motion": "As 98%"}, {"frequency_cm-1": 102, "symmetry": "T2", "allowed_in": "Raman and infrared", "gruneisen_parameter": 0.9, "slope_cm-1_per_GPa": 2.4, "kinetic_energy_and_motion": "Se 85%, As 15%"}, {"frequency_cm-1": 106, "symmetry": "E", "allowed_in": "Raman", "gruneisen_parameter": 1.5, "slope_cm-1_per_GPa": 4.0, "kinetic_energy_and_motion": "Se 100%"}, {"frequency_cm-1": 141, "symmetry": "T1", "allowed_in": "neither Raman nor infrared", "gruneisen_parameter": 0.3, "slope_cm-1_per_GPa": 1.0, "kinetic_energy_and_motion": "Se 81%, As 19%"}, {"frequency_cm-1": 142, "symmetry": "E", "allowed_in": "Raman", "gruneisen_parameter": 0.3, "slope_cm-1_per_GPa": 1.1, "kinetic_energy_and_motion": "Se 98%"}, {"frequency_cm-1": 147, "symmetry": "T2", "allowed_in": "Raman and infrared", "gruneisen_parameter": 0.8, "slope_cm-1_per_GPa": 2.8, "kinetic_energy_and_motion": "Se 73%, As 15%"}, {"frequency_cm-1": 163, "symmetry": "A1", "allowed_in": "Raman", "gruneisen_parameter": 0.0, "slope_cm-1_per_GPa": 0.0, "kinetic_energy_and_motion": "Se 79%, As 21%"}, {"frequency_cm-1": 168, "symmetry": "T2", "allowed_in": "Raman and infrared", "gruneisen_parameter": 0.3, "slope_cm-1_per_GPa": 1.2, "kinetic_energy_and_motion": "Se 66%, As 34%"}, {"frequency_cm-1": 218, "symmetry": "A1", "allowed_in": "Raman", "gruneisen_parameter": 0.99, "slope_cm-1_per_GPa": 5.3, "kinetic_energy_and_motion": "Se 100%"}, {"frequency_cm-1": 226, "symmetry": "A1", "allowed_in": "Raman", "gruneisen_parameter": 0.55, "slope_cm-1_per_GPa": 3.1, "kinetic_energy_and_motion": "As 79%, Se 21%"}, {"frequency_cm-1": 240, "symmetry": "T2", "allowed_in": "Raman and infrared", "gruneisen_parameter": 0.82, "slope_cm-1_per_GPa": 4.9, "kinetic_energy_and_motion": "As 61%, Se 37%"}, {"frequency_cm-1": 262, "symmetry": "T2", "allowed_in": "Raman and infrared", "gruneisen_parameter": 0.86, "slope_cm-1_per_GPa": 5.6, "kinetic_energy_and_motion": "Ge 55%, Se 38%; stretches Ge–Se"}], "bulk_modulus_GPa": 40}, "structure": {"cell": {"a": 10.975}, "sites": [["Ge", "4a", 0, 0, 0], ["As", "16e", 0.3858, 0.3858, 0.3858], ["Se", "16e", 0.1243, 0.1243, 0.1243], ["Se", "16e", 0.6191, 0.6191, 0.6191]], "relaxed_in": "r²SCAN+rVV10", "starting_structure": "a calculated one from the Open Quantum Materials Database"}, "ground_state": {"method": "r²SCAN+rVV10", "program": "dft", "energy_above_hull_meV_per_atom": 47, "magnetic_order": "none"}, "notes_on_the_results": {"notes": ["A separate calculation of its harmonic spectrum, by frozen waves, found no imaginary mode at its own wavevectors.", "The remaining notes are on the crystal's structure and ground state.", "At its size, the gap in r²SCAN+rVV10 is typically 20 to 40% too narrow, by our tests, and can be under half the real one."]}, "run_times": {"this_property": ["r²SCAN+rVV10 relaxation in a fixed cell, 3 runs (13 atoms, 5×5×5 k-mesh): from 10 s (3 steps) to 20 s (5 steps) on 16 vCPUs (AMD EPYC), summing to 44 s.", "r²SCAN+rVV10 finite-difference Γ-point phonons with their ground state, 4 runs (13 atoms): from 27 s (4×4×4 k-mesh) to 3.3 min (7×7×7 k-mesh) on 16 vCPUs, summing to 6.4 min.", "Together these used 1.9 vCPU-hours."]}}